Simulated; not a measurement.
{"formula": "SrCeTi2O6", "space_group": "I-42m", "property": "band gap", "method": {"name": "HSE06, without phonons or spin–orbit coupling", "program": "dft"}, "notes": ["HSE06 exaggerates a metal's splitting of the spins, and can make a half-metal of one that really has no such gap, or no moments.", "The calculation keeps the crystal's symmetry, so it could miss a gap that needs orbitals or charges to order, or atoms to pair.", "The remaining notes are on the crystal's structure and ground state.", "r²SCAN+U can choose the wrong magnetic order, or give one to a crystal that really has none."], "caution": "Some of these results are doubtful; see the notes after them.", "structure": {"cell": {"a": 5.507, "c": 7.944}, "sites": [["Sr", "2a", 0, 0, 0], ["Ce", "2b", 0, 0, 0.5], ["Ti", "4d", 0, 0.5, 0.25], ["O", "4c", 0, 0.5, 0], ["O", "8i", 0.2024, 0.2024, 0.2573]], "relaxed_in": "r²SCAN+U (U = 1 eV on Ce and 1.4 eV on Ti)", "starting_structure": "a calculated one, made by putting other elements into a structure from the Materials Project or the Crystallography Open Database and relaxing it with the learned potential PET-OMat"}, "values": {"band_gap_eV": 0.0, "gap_of_one_spin_eV": 3.12, "sizes_of_the_largest_moments_within_atomic_spheres_μB": {"Ce": 0.94, "Ti": 0.53}}, "ground_state": {"method": "r²SCAN+U", "program": "dft", "energy_above_hull_meV_per_atom": 19, "band_gap_eV": 0.0, "magnetic_order": "ferrimagnetic"}, "notes_on_the_results": {"notes": ["The bands touch, cross or nearly do, so any gap is under 0.05 eV.", "The band edges aren't followed once the gap has closed, so how far the bands overlap or have crossed is unknown.", "It is a half-metal in HSE06: the spin of the positive moments has a gap of 3.12 eV, with the Fermi level about 2.8 eV above the gap's lower edge.", "HSE06's state is the lower of two that were found with the d or f orbitals filled differently, by 3 meV per atom.", "In r²SCAN+U it is a half-metal too.", "The remaining notes are on the crystal's structure and ground state.", "Another structure of this formula, one built by analogy with a form of CaPrTi₂O₆, in space group Pc, lies 14 meV per atom below the crystal.", "The Ti ions lie on a symmetry axis and, by a rough count from the net moment, may have their d level partly filled, and no run started from a Jahn–Teller distortion that alternates from ion to ion. So r²SCAN+U could have missed a gap that needs such a distortion, or an order of the orbitals or charges.", "The crystal comes out as a metal with its U, which suits insulators: a U favours moments, and an order of charges or orbitals that would open a gap can be missed."], "on_the_method": {"known_error": "In our tests HSE06 and r²SCAN disagreed on which magnets are half-metals, as on Co₂MnSi and Co₂FeSi, and we have no test of one spin's gap against measurement."}}, "run_times": {"this_property": ["HSE06 single point with band energies, 2 runs (10 atoms, 5×5×5 k-mesh, bands at 8 k-points, spin-polarised): 3.0 to 16 min each on 16 vCPUs (Intel Xeon).", "PBEsol+U single point, 4 runs (10 atoms, 3×3×3 k-mesh, spin-polarised): 7 to 10 s each on 4 vCPUs (Intel Xeon), summing to 33 s.", "PBEsol+U search for the lowest filling of the orbitals (10 atoms, 3×3×3 k-mesh, spin-polarised, light settings): 2.1 min on 4 vCPUs (Intel Xeon).", "Together these used 5.2 vCPU-hours."]}}